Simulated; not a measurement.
{"series": "a molecule that passivates one dangling bond and frees an H atom (at H109, a dangling bond on Ge, backed by two Si and one Ge) in a stack of SiO₂ on relaxed Si₀.₅Ge₀.₅(001), by the molecule", "what_changes": "the molecule", "about": "These values are gathered from the members' own records, and the series may have further members that aren't given here. A pair of members is compared in the methods that have both. The methods disagree on it if two put it in opposite orders, each by more than any stated margin, and it's otherwise too close to tell if one is within that margin. Signs are counted likewise. A percentage is null where the mean size is within the margin. Agreement between methods doesn't show that they're right.", "quantities": [{"quantity": "the barrier from the start, in eV", "methods_and_checks": ["Plane-wave PAW DFT, with waves that fade out about a cutoff of 510 eV and end at 561, the one k-point (¼, ¼, ¼) and 0.01 eV of Gaussian smearing. A learned potential proposed each route, and r²SCAN and HSE06 each relaxed its ends and its elastic band, unless a member's note says otherwise. The other hybrids are single points on HSE06's path, and the other functionals on r²SCAN's. Each member has its own lowest route, so the partner atoms can differ, as well as what the series changes. A route has a start and an end. Each is this route's own local minimum, with the reactants or the products side by side, and their lowest form can lie well under it. A site alone was relaxed once from the clean stack's structure, with no search for lower forms. Against 10 measured activation energies of H₂'s reaction with dangling bonds and of the H's loss, with zero-point terms, HSE06 was 0.35 eV off on average (16% of their size). That missed our marks, but beat predicting no change between like cases. The others' mean misses were: HISS 0.36 eV (17%), r²SCAN 0.39 eV (18%). At the Si and Ge of a channel, its barriers counted from H₂ in the gas were on average 0.33 eV too low (21%), and its energies to free an H atom 0.48 eV too high (18%). Some of the measured barriers count from H₂ dissolved in the oxide, which could move that first error by 0.1 eV (6%) either way. Those are all in Si, SiGe, SiC or SiO₂, and no other material's, passivant's or step's energy was checked."], "members": [{"member": "HCl", "note": "In HSE06 and r²SCAN the H that is given off ends bonded to Si7, and not as a free atom.", "r²SCAN": 0.5}, {"member": "HF", "note": "In HSE06 and r²SCAN the H that is given off ends bonded to Si7, and not as a free atom.", "HSE06": 1.16, "HISS": 1.32, "LC-ωPBE": 1.3, "r²SCAN": 1.09, "r²SCAN+rVV10": 1.08, "RPBE": 0.94}, {"member": "H₂", "note": "In HSE06 and r²SCAN the H that is given off ends bonded to Si10, and not as a free atom. In r²SCAN another route's start, with the reactants placed otherwise, lies 0.71 eV under this one's, so the barrier from there is that much higher.", "HSE06": 0.32, "HISS": 0.44, "LC-ωPBE": 0.57, "r²SCAN": 0.22, "r²SCAN+rVV10": 0.22, "RPBE": 0.2}, {"member": "H₂O", "note": "In HSE06 and r²SCAN the H that is given off ends bonded to Si15, and not as a free atom.", "HSE06": 1.28, "HISS": 1.41, "LC-ωPBE": 1.32, "r²SCAN": 1.18, "r²SCAN+rVV10": 1.18, "RPBE": 1.1}]}, {"quantity": "the reverse barrier, in eV", "methods_and_checks": ["Plane-wave PAW DFT, with waves that fade out about a cutoff of 510 eV and end at 561, the one k-point (¼, ¼, ¼) and 0.01 eV of Gaussian smearing. A learned potential proposed each route, and r²SCAN and HSE06 each relaxed its ends and its elastic band, unless a member's note says otherwise. The other hybrids are single points on HSE06's path, and the other functionals on r²SCAN's. Each member has its own lowest route, so the partner atoms can differ, as well as what the series changes. A route has a start and an end. Each is this route's own local minimum, with the reactants or the products side by side, and their lowest form can lie well under it. A site alone was relaxed once from the clean stack's structure, with no search for lower forms. Against 10 measured activation energies of H₂'s reaction with dangling bonds and of the H's loss, with zero-point terms, HSE06 was 0.35 eV off on average (16% of their size). That missed our marks, but beat predicting no change between like cases. The others' mean misses were: HISS 0.36 eV (17%), r²SCAN 0.39 eV (18%). At the Si and Ge of a channel, its barriers counted from H₂ in the gas were on average 0.33 eV too low (21%), and its energies to free an H atom 0.48 eV too high (18%). Some of the measured barriers count from H₂ dissolved in the oxide, which could move that first error by 0.1 eV (6%) either way. Those are all in Si, SiGe, SiC or SiO₂, and no other material's, passivant's or step's energy was checked."], "members": [{"member": "HCl", "note": "In HSE06 and r²SCAN the H that is given off ends bonded to Si7, and not as a free atom.", "HSE06": 1.24, "LC-ωPBE": 1.69, "r²SCAN": 1.2, "r²SCAN+rVV10": 1.19, "RPBE": 1.09}, {"member": "HF", "note": "In HSE06 and r²SCAN the H that is given off ends bonded to Si7, and not as a free atom.", "HSE06": 1.15, "HISS": 1.33, "LC-ωPBE": 1.33, "r²SCAN": 1.21, "r²SCAN+rVV10": 1.21, "RPBE": 1.06}, {"member": "H₂", "note": "In HSE06 and r²SCAN the H that is given off ends bonded to Si10, and not as a free atom. In r²SCAN another route's start, with the reactants placed otherwise, lies 0.71 eV under this one's, so the barrier from there is that much higher.", "HSE06": 1.02, "HISS": 1.25, "LC-ωPBE": 1.48, "r²SCAN": 0.93, "r²SCAN+rVV10": 0.92, "RPBE": 0.75}, {"member": "H₂O", "note": "In HSE06 and r²SCAN the H that is given off ends bonded to Si15, and not as a free atom.", "HSE06": 0.89, "HISS": 1.08, "LC-ωPBE": 1.16, "r²SCAN": 0.86, "r²SCAN+rVV10": 0.85, "RPBE": 0.71}, {"member": "NH₃", "note": "In HSE06 and r²SCAN the step between the relaxed ends differs from its name, as Ge3–N213 is bonded at both ends. In HSE06 and r²SCAN the H that is given off ends bonded to Si15, and not as a free atom.", "HSE06": 0.44, "HISS": 0.61, "LC-ωPBE": 0.7, "r²SCAN": 0.4, "r²SCAN+rVV10": 0.38, "RPBE": 0.27}]}, {"quantity": "the reaction energy, in eV", "methods_and_checks": ["Plane-wave PAW DFT, with waves that fade out about a cutoff of 510 eV and end at 561, the one k-point (¼, ¼, ¼) and 0.01 eV of Gaussian smearing. A learned potential proposed each route, and r²SCAN and HSE06 each relaxed its ends and its elastic band, unless a member's note says otherwise. The other hybrids are single points on HSE06's path, and the other functionals on r²SCAN's. Each member has its own lowest route, so the partner atoms can differ, as well as what the series changes. A route has a start and an end. Each is this route's own local minimum, with the reactants or the products side by side, and their lowest form can lie well under it. A site alone was relaxed once from the clean stack's structure, with no search for lower forms. Against 10 measured activation energies of H₂'s reaction with dangling bonds and of the H's loss, with zero-point terms, HSE06 was 0.35 eV off on average (16% of their size). That missed our marks, but beat predicting no change between like cases. The others' mean misses were: HISS 0.36 eV (17%), r²SCAN 0.39 eV (18%). At the Si and Ge of a channel, its barriers counted from H₂ in the gas were on average 0.33 eV too low (21%), and its energies to free an H atom 0.48 eV too high (18%). Some of the measured barriers count from H₂ dissolved in the oxide, which could move that first error by 0.1 eV (6%) either way. Those are all in Si, SiGe, SiC or SiO₂, and no other material's, passivant's or step's energy was checked."], "members": [{"member": "HCl", "note": "In HSE06 and r²SCAN the H that is given off ends bonded to Si7, and not as a free atom.", "LC-ωPBE": -0.58, "r²SCAN": -0.69, "r²SCAN+rVV10": -0.7, "RPBE": -0.73}, {"member": "HF", "note": "In HSE06 and r²SCAN the H that is given off ends bonded to Si7, and not as a free atom.", "HSE06": 0.01, "HISS": 0.0, "LC-ωPBE": -0.03, "r²SCAN": -0.12, "r²SCAN+rVV10": -0.12, "RPBE": -0.13}, {"member": "H₂", "note": "In HSE06 and r²SCAN the H that is given off ends bonded to Si10, and not as a free atom. In r²SCAN another route's start, with the reactants placed otherwise, lies 0.71 eV under this one's, so the barrier from there is that much higher.", "HSE06": -0.69, "HISS": -0.81, "LC-ωPBE": -0.91, "r²SCAN": -0.71, "r²SCAN+rVV10": -0.7, "RPBE": -0.55}, {"member": "H₂O", "note": "In HSE06 and r²SCAN the H that is given off ends bonded to Si15, and not as a free atom.", "HSE06": 0.38, "HISS": 0.33, "LC-ωPBE": 0.16, "r²SCAN": 0.32, "r²SCAN+rVV10": 0.33, "RPBE": 0.39}]}, {"quantity": "the top's height over the separated reactants, with the site neutral, any molecule in the gas and any carrier at the band edge of Si₀.₅Ge₀.₅, in eV", "methods_and_checks": ["Plane-wave PAW DFT, with waves that fade out about a cutoff of 510 eV and end at 561, the one k-point (¼, ¼, ¼) and 0.01 eV of Gaussian smearing. A learned potential proposed each route, and r²SCAN and HSE06 each relaxed its ends and its elastic band, unless a member's note says otherwise. The other hybrids are single points on HSE06's path, and the other functionals on r²SCAN's. Each member has its own lowest route, so the partner atoms can differ, as well as what the series changes. A route has a start and an end. Each is this route's own local minimum, with the reactants or the products side by side, and their lowest form can lie well under it. A site alone was relaxed once from the clean stack's structure, with no search for lower forms. Against 10 measured activation energies of H₂'s reaction with dangling bonds and of the H's loss, with zero-point terms, HSE06 was 0.35 eV off on average (16% of their size). That missed our marks, but beat predicting no change between like cases. The others' mean misses were: HISS 0.36 eV (17%), r²SCAN 0.39 eV (18%). At the Si and Ge of a channel, its barriers counted from H₂ in the gas were on average 0.33 eV too low (21%), and its energies to free an H atom 0.48 eV too high (18%). Some of the measured barriers count from H₂ dissolved in the oxide, which could move that first error by 0.1 eV (6%) either way. Those are all in Si, SiGe, SiC or SiO₂, and no other material's, passivant's or step's energy was checked."], "members": [{"member": "HCl", "note": "In HSE06 and r²SCAN the H that is given off ends bonded to Si7, and not as a free atom."}, {"member": "HF", "note": "In HSE06 and r²SCAN the H that is given off ends bonded to Si7, and not as a free atom.", "HSE06": 1.19, "HISS": 1.32, "LC-ωPBE": 1.32, "r²SCAN": 0.93, "r²SCAN+rVV10": 0.78, "RPBE": 1.27}, {"member": "H₂", "note": "In HSE06 and r²SCAN the H that is given off ends bonded to Si10, and not as a free atom. In r²SCAN another route's start, with the reactants placed otherwise, lies 0.71 eV under this one's, so the barrier from there is that much higher.", "HISS": 1.18, "LC-ωPBE": 1.36, "r²SCAN": 0.93, "r²SCAN+rVV10": 0.84, "RPBE": 1.2}, {"member": "H₂O", "note": "In HSE06 and r²SCAN the H that is given off ends bonded to Si15, and not as a free atom.", "HSE06": 1.27, "HISS": 1.39, "LC-ωPBE": 1.36, "r²SCAN": 0.98, "r²SCAN+rVV10": 0.78, "RPBE": 1.48}, {"member": "NH₃", "note": "In HSE06 and r²SCAN the step between the relaxed ends differs from its name, as Ge3–N213 is bonded at both ends. In HSE06 and r²SCAN the H that is given off ends bonded to Si15, and not as a free atom.", "HSE06": 1.19, "HISS": 1.27, "LC-ωPBE": 1.26, "r²SCAN": 0.9, "r²SCAN+rVV10": 0.65, "RPBE": 1.53}]}, {"quantity": "the reaction energy between the separated reactants and products, in eV", "methods_and_checks": ["Plane-wave PAW DFT, with waves that fade out about a cutoff of 510 eV and end at 561, the one k-point (¼, ¼, ¼) and 0.01 eV of Gaussian smearing. A learned potential proposed each route, and r²SCAN and HSE06 each relaxed its ends and its elastic band, unless a member's note says otherwise. The other hybrids are single points on HSE06's path, and the other functionals on r²SCAN's. Each member has its own lowest route, so the partner atoms can differ, as well as what the series changes. A route has a start and an end. Each is this route's own local minimum, with the reactants or the products side by side, and their lowest form can lie well under it. A site alone was relaxed once from the clean stack's structure, with no search for lower forms. Against 10 measured activation energies of H₂'s reaction with dangling bonds and of the H's loss, with zero-point terms, HSE06 was 0.35 eV off on average (16% of their size). That missed our marks, but beat predicting no change between like cases. The others' mean misses were: HISS 0.36 eV (17%), r²SCAN 0.39 eV (18%). At the Si and Ge of a channel, its barriers counted from H₂ in the gas were on average 0.33 eV too low (21%), and its energies to free an H atom 0.48 eV too high (18%). Some of the measured barriers count from H₂ dissolved in the oxide, which could move that first error by 0.1 eV (6%) either way. Those are all in Si, SiGe, SiC or SiO₂, and no other material's, passivant's or step's energy was checked."], "members": [{"member": "HCl", "note": "In HSE06 and r²SCAN the H that is given off ends bonded to Si7, and not as a free atom.", "HSE06": 1.3, "HISS": 1.2, "LC-ωPBE": 1.21, "r²SCAN": 1.17, "r²SCAN+rVV10": 0.95, "RPBE": 1.78}, {"member": "HF", "note": "In HSE06 and r²SCAN the H that is given off ends bonded to Si7, and not as a free atom.", "HSE06": 1.15, "LC-ωPBE": 0.99, "r²SCAN": 1.04, "r²SCAN+rVV10": 0.96, "RPBE": 1.35}, {"member": "H₂", "note": "In HSE06 and r²SCAN the H that is given off ends bonded to Si10, and not as a free atom. In r²SCAN another route's start, with the reactants placed otherwise, lies 0.71 eV under this one's, so the barrier from there is that much higher.", "HSE06": 1.24, "HISS": 1.16, "LC-ωPBE": 1.09, "r²SCAN": 1.35, "r²SCAN+rVV10": 1.31, "RPBE": 1.5}]}]}